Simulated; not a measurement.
{"formula": "LaGaOS2", "space_group": "Pbcm", "property": "point defect", "of": {"defect": "F on O's site"}, "method": {"name": "r²SCAN supercell at one k-point, searched from several starting structures in PBEsol, relaxed in VASP, given its energies by single points in our DFT code, corrected for its size, and set against HSE06's band edges", "program": "VASP 6.6.1 for the supercells' structures, with our DFT code for their energies, our DFT code for the band edges and the permittivity, and pydefect 0.10.1 for the correction", "known_error": "Twenty donors' levels were 0.15 eV from measured ones on average, but the seven deeper than 0.1 eV were 0.4 off and the worst 1.4; formation energies were 0.5 eV off for Schottky and Frenkel pairs, nearly all in halides, and a like calculation of neutral oxygen vacancies was 0.8 eV off. All those tests but the oxygen vacancies' had VASP's energies for the supercells, and not our DFT code's. The cells weren't relaxed again in our DFT code, which would usually change the energies only slightly."}, "notes": ["Charges from +1 to −1 were calculated, in a supercell of 80 atoms whose images lie 11.6 Å apart. There, at one mean-value k-point, away from Γ, VASP relaxed eleven defect structures with PBEsol, and then, with r²SCAN, the best at each charge that the defect held. A relaxation stops, often at its first step in the second functional, once it is predicted to gain under 4 meV more in the first or 8 meV in the second, and that gain is counted. One that runs out of steps may have up to 50 meV left. The size correction (after Kumagai and Oba) uses a static permittivity of 16 to 33 by axis.", "The remaining notes are on the crystal's structure and ground state.", "A real form can lie above another if it is made at high pressure or temperature. DFT can also misrank two forms, as r²SCAN puts rutile above anatase, and hcp Co above bcc.", "The gap in r²SCAN is typically 20 to 30% too narrow, by our tests."], "caution": "Some of these results are doubtful; see the notes after them.", "structure": {"cell": {"a": 5.791, "b": 11.51, "c": 5.574}, "sites": [["La", "4d", 0.1501, 0.1075, 0.25], ["Ga", "4d", 0.4815, 0.8351, 0.25], ["O", "4c", 0.3758, 0.25, 0], ["S", "4d", 0.0999, 0.8452, 0.25], ["S", "4d", 0.3427, 0.5096, 0.25]], "relaxed_in": "r²SCAN", "starting_structure": "a calculated one from the Materials Project"}, "values": {"host_band_gap_eV": 3.04, "stable_charges": [1, -1], "transition_levels": [{"charges": "+1/-1", "above_valence_band_eV": 2.35, "below_conduction_band_eV": 0.69}], "formation_energy_with_fermi_level_at_valence_band_top_eV": {"+1": -0.06, "-1": 4.64}, "formation_energy_with_fermi_level_in_mid_gap_eV": 1.46, "growth_for_these_energies": {"favours_the_defect": "most", "chemical_potentials_from_elements_at_0_K_eV": {"F": -4.31, "O": -3.15}, "in_equilibrium_with": ["solid GaS from the Materials Project", "solid LaSF from the Materials Project"]}}, "ground_state": {"method": "r²SCAN", "program": "our DFT code", "energy_above_hull_meV_per_atom": 13, "magnetic_order": "none"}, "notes_on_the_results": {"notes": ["Aligned by the mean electrostatic potential, HSE06's valence-band top lies 0.38 eV below r²SCAN's, and its conduction-band bottom 0.31 eV above r²SCAN's, whose gap is 2.36 eV with the supercell's settings. Unless it is said below, a deep level stays put while those edges move, so its depth changes by that edge's shift.", "The formation energies and levels are from single points in our DFT code with r²SCAN, at the same k-point, on the structures that VASP relaxed: the perfect cell's and the defect's at charges of +1 and −1, and also as the trapped electron distorts it. The elements' energies are our DFT code's too, as the chemical potentials are. The structures, the spins and the orbitals that decide which states count are VASP's. So are r²SCAN's own gap and band edges above.", "The level (+1/−1) takes more than one electron at once (negative U), and there the charge 0 lies 0.58 eV higher with its electron self-trapped (and its self-interaction taken out).", "At a charge of +1, it has 2 Ga at 2.11 to 2.26 Å and 2 La at 2.61 Å, where O had 2 Ga at 1.89 Å and 2 La at 2.52 Å. At a charge of −1, it has 2 La at 2.32 Å, 2 Ga at 2.34 Å and 2 S at 2.67 Å, where O had 2 Ga at 1.89 Å and 2 La at 2.52 Å, and lies 1.0 Å off the site.", "Much of the conduction-band bottom lies on La, whose 4f levels r²SCAN misplaces, so the defect's levels are less sure than usual.", "These further numbers aren't settled. The distortion that traps the electron costs 0.51 eV, so that its light would peak at 2.41 eV.", "With the Fermi level at the valence-band top, the formation energy is 2.87 eV at a charge of 0. By these runs that charge is never stable.", "F₂ and O₂ are taken as no richer than at 1000 K and 1 bar, and all else is at 0 K. With the Fermi level less than 0.06 eV above the valence-band top its energy is below zero, so it would form until it had pushed the Fermi level back.", "Only the nearest neighbours are listed, so longer bonds may be left out. HSE06 often makes so wide a gap too narrow, by a few tenths of an eV or, in the widest, by over 2 eV, so levels may lie further from one edge or both than is given, and one just inside the true gap may be missed. The edges' error also passes into the formation energies of charged states, and of those with a shallow or localised carrier.", "The remaining notes are on the crystal's structure and ground state.", "The crystal lies 13 meV per atom above another structure of this formula, one built by analogy with a form of LaGaOSe₂, in space group Pca2_1."]}, "run_times": {"this_property": ["Our DFT code, r²SCAN single point (20 atoms, 24 k-points): 19 s on 4 vCPUs (Intel Xeon).", "Our DFT code, HSE06 single point with band energies (20 atoms, 24 k-points, bands at 3 k-points): 2.1 min on 16 vCPUs (AMD EPYC).", "Our DFT code, r²SCAN single point with band energies (20 atoms, 64 k-points, bands at 4 k-points): 35 s on 4 vCPUs (Intel Xeon).", "Our DFT code, r²SCAN DFPT Γ-point phonons, permittivity and Born charges with their ground state (20 atoms, 48 k-points, further k-points of its own for the field's response): 75 s on 16 vCPUs (AMD EPYC).", "pydefect, finite-size charge corrections, 14 runs: 2 to 4 s each on 4 vCPUs, summing to 34 s.", "Our DFT code, r²SCAN single point, 4 runs (80 atoms, 1 k-point): from 69 s to 79 s (both of those: charged cell) on 4 vCPUs (Intel Xeon), summing to 4.9 min.", "Our DFT code, r²SCAN single point with band energies (20 atoms, 64 k-points, bands at 14 k-points): 35 s on 4 vCPUs (Intel Xeon).", "Its runs, timed or not, include those on the perfect crystal, and any on an element, but not those behind its hull of competing phases."]}}